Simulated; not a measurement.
{"material": "amorphous SiO₂/largely crystalline HfO₂ with an oxide layer of 75% Th and 25% B", "family": "dipole layers between amorphous silica and largely crystalline hafnia", "design": {"dopant": "B", "codopant": "Th", "share": 75}, "added_cations_1e14_per_cm2": {"B": 1.81, "Th": 5.44}, "method": "Learned potentials made this structure. NEP89 quenched the two films, and PET-MAD relaxed them, and then, with every mass set to 25 u, melted the middle of the stack at 5000 K, held it at 3200 K for 4.5 ps, cooled it to 1400 K in 9 ps and then to 100 K, and relaxed it. r²SCAN at 500 eV (PAW, Γ point, dipole correction) then relaxed it for up to 12 steps, towards 0.12 eV/Å. Atoms tagged 0 stayed where the potentials put them, and those tagged 2 moved as one body. The undoped stacks' and crystalline oxides' values were calculated beforehand in the DFT code, with the same PAW files. A threshold shift is the vacuum step of a blank, which is the same stack with a layer of HfO₂, less this stack's.", "check_against_measurements": "This method missed its check: for six elements, differences between mean shifts were 0.32 V off, where 0.25 was allowed and predicting no change gives 0.44. That supports a large change's direction, and not its size. The other quantities are unchecked. No measured shift was compared for B. No measured shift was compared for Th.", "limits": "There is no silicon channel, gate metal or fixed charge, and the layer was put at the interface by hand. The potentials have no explicit long-range electrostatics. PET-MAD's energies favour large dipoles more than r²SCAN's do, so it probably exaggerates differences between layers. The slab's free faces can set its gap. The melt's height is fixed by an assumed volume for each oxide, which the added thickness mostly repeats.", "note": "This is one small glass. Its step scatters from glass to glass by 0.6 to 1.2 V, depending on the layer, so only the mean of many is a prediction. A state's shares are as the DFT code divides it among the atoms, and another division would give other shares.", "zero_of_the_shifts": "The blank only adds HfO₂ to HfO₂, which should shift nothing, yet its vacuum step lies 0.26 ± 0.05 V from that of the stack with no layer, for an unknown cause. So the zero of these shifts is unsure by about that much, and those from the blank were mostly more negative than the measured ones.", "threshold_shift_of_all_cells_V": {"mean": -0.376, "standard_error": 0.064, "cells": 128, "mean_from_the_stack_with_no_layer": -0.111}, "r2SCAN": {"vacuum_step_hafnia_less_silica_eV": -1.41, "slab_gap_eV": 4.189, "highest_filled_state_shares": {"O": 0.93, "Si": 0.01, "Hf": 0.01, "Th": 0.04, "B": 0.01}, "lowest_empty_state_shares": {"O": 0.4, "Si": 0.0, "Hf": 0.6, "Th": 0.0, "B": 0.0}, "threshold_shift_V": 0.442, "largest_force_left_eV_per_angstrom": 0.1, "dopants": {"B": {"effective_coordination_number": 2.99, "oxygen_bond_angstrom": 1.374, "share_of_its_oxygens_on_Si": 0.17, "share_of_its_oxygens_on_Hf": 0.67}, "Th": {"effective_coordination_number": 5.71, "oxygen_bond_angstrom": 2.339, "share_of_its_oxygens_on_Si": 0.42, "share_of_its_oxygens_on_Hf": 0.65}}, "Si_O_Si_bridges": 42, "oxygens_on_one_Si": 12, "O_O_bonds": 0}, "structure_from_the_learned_potentials": {"cell_angstrom": [10.5, 10.5, 30.0], "elements": "O O O Si O O Si O O Si Si Si O O Si Si O Si O Si O Si Si Si O O Si O Si O O O Si Si O O Si O O Si O O Si O O O O O O O O O O Si O Si Si O O Si O O O O O O O O Si O O O O Hf Hf O O O O O O O O Hf Hf O O Hf O O O Hf O O O O Hf Hf O O O O Hf O Hf O O O Hf O Hf Hf O O O O O Hf Hf Hf O O O Hf Hf O O Hf O Hf O O O Hf O Hf O O O O Hf O Hf O Th O O O Th O O O O B Th O O B Th O O O O Th Th O O", "tags": "01101111001111000100001000001101110101111011110100001100111001111000101021211221222121121211111111222211122221221211122112212211122222112112221111111111111111111111111", "positions_angstrom": [[9.99, 1.163, 5.593], [6.64, 1.196, 11.052], [8.868, 1.267, 14.865], [6.334, 0.602, 7.383], [10.403, 8.482, 9.568], [9.964, 4.694, 12.205], [7.844, 2.296, 11.064], [1.311, 9.174, 11.837], [8.33, 4.993, 8.085], [7.31, 4.896, 9.349], [10.449, 1.802, 9.54], [3.964, 8.83, 9.787], [6.806, 8.915, 10.867], [8.929, 1.649, 10.063], [10.016, 8.405, 7.973], [2.273, 7.023, 7.203], [2.165, 5.665, 6.305], [7.057, 7.346, 11.211], [5.89, 4.426, 8.669], [10.462, 2.546, 6.382], [2.137, 4.033, 8.374], [7.879, 7.685, 6.159], [2.522, 4.766, 13.718], [8.198, 4.75, 6.468], [9.816, 9.944, 7.472], [5.176, 10.099, 6.831], [4.969, 8.501, 7.053], [7.59, 0.715, 6.364], [6.078, 1.986, 16.063], [7.172, 6.389, 9.922], [8.616, 7.689, 7.597], [6.65, 2.737, 14.735], [0.77, 4.134, 11.508], [1.606, 9.161, 13.484], [2.608, 6.528, 8.728], [7.567, 3.798, 10.499], [9.007, 10.452, 6.147], [0.614, 2.894, 10.51], [3.874, 5.127, 10.45], [6.321, 10.336, 10.235], [7.199, 6.746, 14.635], [3.49, 7.952, 6.608], [4.196, 6.302, 11.518], [8.345, 7.289, 12.113], [0.576, 8.045, 14.141], [9.038, 3.895, 14.725], [8.546, 9.016, 5.396], [2.013, 3.795, 12.525], [6.987, 0.029, 8.748], [0.841, 7.789, 7.252], [8.214, 6.169, 5.626], [1.482, 3.083, 6.021], [3.799, 7.763, 10.988], [8.201, 2.574, 14.211], [6.249, 7.796, 6.315], [5.566, 3.624, 7.27], [2.502, 5.155, 9.516], [5.741, 6.633, 12.034], [0.714, 0.445, 9.893], [2.477, 4.132, 6.789], [10.492, 2.224, 7.964], [8.24, 2.477, 12.602], [4.697, 10.212, 10.231], [2.451, 9.188, 9.384], [1.143, 5.312, 14.429], [5.664, 2.043, 7.583], [4.088, 3.887, 6.642], [4.992, 8.235, 8.641], [1.074, 9.423, 10.246], [6.736, 4.058, 6.222], [1.302, 5.34, 10.552], [9.41, 3.754, 6.038], [3.609, 0.31, 22.59], [9.17, 0.317, 20.489], [2.197, 5.566, 23.075], [10.215, 2.197, 20.413], [3.111, 8.017, 18.698], [8.817, 2.068, 24.555], [8.819, 9.064, 24.556], [8.098, 6.923, 18.62], [1.082, 0.317, 22.79], [6.333, 3.818, 22.79], [0.76, 9.067, 24.602], [0.245, 3.821, 15.915], [10.113, 0.316, 24.182], [10.171, 5.295, 20.339], [10.499, 2.57, 17.504], [2.198, 9.066, 23.076], [8.863, 8.817, 16.459], [8.818, 5.568, 24.557], [2.635, 3.404, 18.735], [8.919, 3.82, 20.545], [7.676, 1.93, 20.909], [0.074, 0.236, 18.874], [7.667, 5.564, 20.942], [0.286, 7.393, 18.738], [3.744, 7.372, 20.446], [6.592, 1.815, 19.006], [8.861, 7.311, 22.598], [3.568, 9.064, 24.548], [8.861, 0.312, 22.599], [0.759, 2.067, 24.603], [1.272, 9.062, 19.201], [5.792, 7.366, 19.94], [7.628, 7.251, 16.54], [6.334, 0.319, 22.79], [3.608, 3.814, 22.592], [1.08, 3.816, 22.787], [4.861, 7.316, 24.177], [1.518, 4.981, 16.97], [7.449, 9.068, 23.083], [2.196, 2.068, 23.075], [7.457, 8.915, 20.87], [6.007, 2.067, 24.604], [2.681, 5.648, 20.951], [3.411, 6.832, 16.024], [2.603, 0.395, 18.936], [4.86, 0.316, 24.176], [10.113, 3.816, 24.181], [1.228, 1.986, 19.065], [2.421, 2.041, 20.935], [1.082, 7.316, 22.789], [6.334, 7.318, 22.792], [3.55, 3.824, 20.471], [4.861, 3.816, 24.176], [6.008, 5.566, 24.604], [7.371, 1.713, 17.045], [6.606, 5.594, 19.071], [4.653, 5.112, 19.355], [7.448, 2.068, 23.082], [3.566, 2.065, 24.546], [3.568, 5.568, 24.547], [0.761, 5.565, 24.602], [10.113, 7.316, 24.181], [3.576, 4.248, 14.811], [9.325, 7.102, 20.246], [3.61, 7.312, 22.591], [5.189, 0.304, 18.756], [2.456, 9.021, 20.94], [8.858, 3.815, 22.599], [7.448, 5.567, 23.084], [6.007, 9.069, 24.603], [3.965, 0.477, 20.45], [5.227, 2.856, 17.178], [1.036, 7.194, 16.422], [6.12, 5.802, 17.137], [8.001, 0.323, 18.92], [1.273, 0.173, 14.047], [9.375, 6.21, 13.691], [1.104, 2.38, 14.947], [4.976, 2.29, 20.347], [3.427, 5.99, 12.939], [5.034, 9.227, 20.908], [6.181, 8.562, 20.534], [3.833, 4.682, 17.005], [1.459, 9.258, 17.1], [5.33, 0.615, 15.748], [1.717, 1.138, 14.944], [3.9, 9.944, 16.974], [5.834, 8.411, 16.253], [3.152, 8.794, 13.95], [7.514, 3.753, 19.031], [10.126, 8.991, 20.628], [9.27, 0.389, 16.823], [4.913, 7.442, 14.542], [9.49, 6.155, 16.054], [2.636, 0.898, 15.9]]}, "structure_after_r2SCAN": {"cell_angstrom": [10.5, 10.5, 30.0], "elements": "O O O Si O O Si O O Si Si Si O O Si Si O Si O Si O Si Si Si O O Si O Si O O O Si Si O O Si O O Si O O Si O O O O O O O O O O Si O Si Si O O Si O O O O O O O O Si O O O O Hf Hf O O O O O O O O Hf Hf O O Hf O O O Hf O O O O Hf Hf O O O O Hf O Hf O O O Hf O Hf Hf O O O O O Hf Hf Hf O O O Hf Hf O O Hf O Hf O O O Hf O Hf O O O O Hf O Hf O Th O O O Th O O O O B Th O O B Th O O O O Th Th O O", "tags": "01101111001111000100001000001101110101111011110100001100111001111000101021211221222121121211111111222211122221221211122112212211122222112112221111111111111111111111111", "positions_angstrom": [[9.99, 1.163, 5.593], [6.65, 1.207, 11.046], [9.006, 1.243, 14.853], [6.334, 0.602, 7.383], [10.408, 8.465, 9.566], [10.008, 4.624, 12.202], [7.859, 2.304, 11.062], [1.355, 9.144, 11.822], [8.33, 4.993, 8.085], [7.31, 4.896, 9.349], [10.459, 1.793, 9.534], [3.969, 8.836, 9.785], [6.807, 8.921, 10.873], [8.932, 1.682, 10.038], [10.016, 8.405, 7.973], [2.273, 7.023, 7.203], [2.165, 5.665, 6.305], [7.084, 7.35, 11.183], [5.89, 4.426, 8.669], [10.462, 2.546, 6.382], [2.137, 4.033, 8.374], [7.879, 7.685, 6.159], [2.598, 4.72, 13.682], [8.198, 4.75, 6.468], [9.816, 9.944, 7.472], [5.176, 10.099, 6.831], [4.969, 8.501, 7.053], [7.59, 0.715, 6.364], [6.172, 1.902, 16.036], [7.178, 6.404, 9.885], [8.616, 7.689, 7.597], [6.755, 2.691, 14.739], [0.821, 4.092, 11.499], [1.662, 9.123, 13.465], [2.608, 6.528, 8.728], [7.564, 3.817, 10.52], [9.007, 10.452, 6.147], [0.667, 2.863, 10.493], [3.901, 5.123, 10.414], [6.325, 10.345, 10.236], [7.236, 6.692, 14.601], [3.49, 7.952, 6.608], [4.223, 6.292, 11.48], [8.375, 7.279, 12.077], [0.637, 8.017, 14.131], [9.122, 3.86, 14.706], [8.546, 9.016, 5.396], [2.09, 3.758, 12.482], [6.987, 0.029, 8.748], [0.841, 7.789, 7.252], [8.214, 6.169, 5.626], [1.482, 3.083, 6.021], [3.816, 7.759, 10.979], [8.301, 2.531, 14.202], [6.249, 7.796, 6.315], [5.566, 3.624, 7.27], [2.513, 5.151, 9.509], [5.771, 6.617, 11.993], [0.696, 0.42, 9.885], [2.477, 4.132, 6.789], [10.492, 2.224, 7.964], [8.286, 2.441, 12.594], [4.702, 10.215, 10.234], [2.46, 9.19, 9.37], [1.222, 5.264, 14.396], [5.664, 2.043, 7.583], [4.088, 3.887, 6.642], [4.992, 8.235, 8.641], [1.084, 9.407, 10.238], [6.736, 4.058, 6.222], [1.321, 5.325, 10.555], [9.41, 3.754, 6.038], [3.739, 0.203, 22.565], [9.31, 0.265, 20.466], [2.327, 5.459, 23.05], [10.343, 2.156, 20.359], [3.167, 7.866, 18.672], [8.948, 1.961, 24.53], [8.95, 8.957, 24.531], [8.17, 6.843, 18.579], [1.212, 0.21, 22.765], [6.463, 3.711, 22.765], [0.89, 8.96, 24.577], [0.338, 3.744, 15.862], [10.243, 0.209, 24.157], [10.251, 5.232, 20.298], [10.656, 2.447, 17.427], [2.328, 8.959, 23.05], [8.843, 8.78, 16.42], [8.948, 5.461, 24.532], [2.76, 3.316, 18.701], [9.025, 3.745, 20.518], [7.804, 1.839, 20.895], [0.198, 0.161, 18.885], [7.757, 5.461, 20.916], [0.344, 7.326, 18.702], [3.841, 7.255, 20.407], [6.713, 1.71, 18.978], [8.991, 7.204, 22.573], [3.698, 8.957, 24.523], [8.991, 0.205, 22.574], [0.889, 1.96, 24.578], [1.363, 8.963, 19.19], [5.883, 7.252, 19.911], [7.666, 7.189, 16.509], [6.464, 0.212, 22.765], [3.738, 3.707, 22.567], [1.21, 3.709, 22.762], [4.991, 7.209, 24.152], [1.604, 4.896, 16.928], [7.579, 8.961, 23.058], [2.326, 1.961, 23.05], [7.568, 8.761, 20.844], [6.137, 1.96, 24.578], [2.789, 5.535, 20.937], [3.483, 6.739, 15.983], [2.724, 0.287, 18.911], [4.991, 0.209, 24.15], [10.243, 3.709, 24.156], [1.359, 1.898, 19.017], [2.538, 1.935, 20.906], [1.213, 7.209, 22.764], [6.464, 7.211, 22.767], [3.67, 3.716, 20.443], [4.991, 3.709, 24.151], [6.138, 5.459, 24.579], [7.453, 1.568, 17.013], [6.713, 5.49, 19.04], [4.763, 5.016, 19.346], [7.578, 1.961, 23.057], [3.696, 1.958, 24.521], [3.698, 5.461, 24.522], [0.891, 5.458, 24.577], [10.243, 7.209, 24.156], [3.675, 4.206, 14.754], [9.399, 7.037, 20.204], [3.74, 7.205, 22.566], [5.307, 0.204, 18.731], [2.571, 8.916, 20.916], [8.988, 3.708, 22.574], [7.578, 5.46, 23.059], [6.138, 8.962, 24.578], [4.083, 0.374, 20.424], [5.323, 2.775, 17.146], [1.126, 7.114, 16.401], [6.187, 5.706, 17.122], [8.138, 0.236, 18.909], [1.351, 0.141, 14.016], [9.426, 6.182, 13.649], [1.248, 2.37, 14.855], [5.097, 2.188, 20.324], [3.464, 5.967, 12.9], [5.155, 9.129, 20.88], [6.284, 8.438, 20.513], [3.933, 4.619, 16.973], [1.494, 9.192, 17.086], [5.39, 0.559, 15.676], [1.804, 1.105, 14.907], [3.99, 9.902, 16.94], [5.857, 8.33, 16.229], [3.206, 8.759, 13.927], [7.628, 3.648, 18.993], [10.229, 8.91, 20.616], [9.42, 0.294, 16.794], [4.979, 7.381, 14.478], [9.556, 6.149, 16.001], [2.667, 0.84, 15.913]]}, "run_times": ["melt and quench of 2 cells with the learned potential PET-MAD, 64 runs (167 atoms): 2,367 to 5,486 s each on 4 vCPUs (AMD EPYC, Intel Xeon).", "r²SCAN relaxation, 128 runs (167 atoms): 151 to 1,305 s each on 16 vCPUs (AMD EPYC, Intel Xeon).", "HSE06 single point, 4 runs (167 atoms): 779 to 1,494 s each on 16 vCPUs (AMD EPYC, Intel Xeon)."]}